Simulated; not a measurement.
{"formula": "Cu2MgSnSe4", "space_group": "I-4", "property": "infrared spectrum", "method": {"name": "r²SCAN, from the harmonic vibrations at Γ and the Born charges", "program": "dft", "known_error": "In our tests of r²SCAN on 200 measured infrared and Raman lines of 41 crystals, half of the frequencies were within 1.6% and nine in ten within 7%, soft ones worst, but no intensity was compared with a measurement."}, "notes": ["By symmetry, the optical modes are 3A, seen in Raman spectra alone; and 6B + 6E, seen in both Raman and infrared spectra.", "The lines are at their harmonic, transverse frequencies. Stability away from Γ wasn't calculated. Intensities are areas, averaged over directions and for a mole of the formula as it's written. A relative one has the largest as 100, and is null where symmetry forbids the line. Brackets give the direction of the field that is absorbed. Only the main shares of the kinetic energy are given. A line with no motion named may still stretch bonds.", "The remaining notes are on the crystal's structure and ground state.", "The ground state's two gaps alone don't show whether spin–orbit coupling has inverted the bands.", "r²SCAN puts Cu's and Ag's filled d levels too high, so such a compound's gap is typically 0.6 to 1.1 eV too narrow, and can close."], "caution": "Some of these results are doubtful; see the notes after them.", "values": {"infrared_active_lines": 12, "strongest_line_cm-1": null}, "structure": {"cell": {"a": 5.754, "c": 11.597}, "sites": [["Cu", "2a", 0, 0, 0], ["Cu", "2c", 0, 0.5, 0.25], ["Mg", "2b", 0, 0, 0.5], ["Sn", "2d", 0, 0.5, 0.75], ["Se", "8g", 0.2267, 0.25, 0.1239]], "relaxed_in": "r²SCAN", "starting_structure": "a calculated one from the Open Quantum Materials Database"}, "ground_state": {"method": "r²SCAN", "program": "dft", "energy_above_hull_meV_per_atom": 21, "magnetic_order": "none"}, "notes_on_the_results": {"notes": ["In r²SCAN the least direct gap is only 0.27 eV, which is too small for us to rely on the response to a field. So the spectrum's numbers are only as calculated, and none but the number of lines counts as a value.", "The Born charges, as means over directions and each element's atoms, are 1.01 for Cu, 1.93 for Mg, 2.91 for Sn and −1.72 for Se.", "The highest longitudinal wave lies at 293 cm⁻¹.", "Spin–orbit coupling may invert the bands, and these values, which leave it out, could then be far off."]}, "run_times": {"this_property": ["r²SCAN DFPT Γ-point phonons, permittivity and Born charges with their ground state (8 atoms, 200 k-points, 10×10×10 k-mesh for the density and further k-points of its own for the field's response): 1.9 min on 16 vCPUs (AMD EPYC)."]}}